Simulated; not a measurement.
{"formula": "Ca3Co2O6", "space_group": "C2/c", "property": "orbital make-up of the electronic states", "method": {"name": "r²SCAN+U (U = 2.3 eV on Co), with Löwdin's projections of the states", "program": "our DFT code", "known_error": "In our tests on eleven compounds of Cr to Ni, VASP's U, which acts on other orbitals than our DFT code's, gave the d states 1 to 9 points more of the valence edge, in one made the lowest empty state another band's, and moved the d states' centre up by up to 0.4 eV and the anion's p down by up to 0.6 in the five where those were compared, while another choice of orbitals often changes a share by 10 to 60% of itself."}, "notes": ["Our DFT code projects the states on free atoms' orbitals, made orthogonal by Löwdin's method, and our own script averages over energy, so counts and shares are approximate.", "A shell's centre is the mean energy of the middle 80% of its filled states, over all its element's atoms, and its marks are the means around their 10% and 90% points. Its count includes its share of the bonds, so a formally empty shell has one too.", "What a shell has below the lowest energy that is counted, as in the 2s bands of N, O and F, is left out, so its count can be short.", "Energies are from the valence-band top, and states are counted down to −12 eV. A shell may have gaps between its marks, so its centre is a mean and needn't be a level. Weight in a distant band can pull a mark far out, and the centre too.", "The U lowers the filled states of the shell that it acts on and raises the empty ones, so these figures depend on its size.", "The shares of the highest filled and the lowest empty state are means over any states that are degenerate with them. Those within 0.3 eV can differ, since a flatter band nearby can outweigh that state.", "The rest of the states lies in shells that aren't named, such as most elements' outer s, or in no orbital, as between the atoms. Most metals' empty p shells aren't projected on, so their neighbours' counts and shares take in part of that weight.", "The empty d shell of Ca is projected on for the shares, and not for the counts.", "The d shell of Ca is wide enough to take in part of the neighbours' states, so its weight in the filled states can be too high.", "The remaining notes are on the crystal's structure and ground state.", "In our tests on oxides, the gap in r²SCAN with a U missed measured ones by 0.5 eV on average, and was about as often too wide as too narrow.", "r²SCAN+U can choose the wrong magnetic order, or give one to a crystal that really has none.", "With a U, an order of the d orbitals can distort a crystal far more than it really does."], "caution": "The crystal's structure or ground state is in some doubt; see the notes after the results.", "structure": {"cell": {"a": 8.659, "b": 9.025, "c": 6.297, "beta": 93.5}, "sites": [["Ca", "4e", 0, 0.1214, 0.25], ["Ca", "8f", 0.1809, 0.4363, 0.3822], ["Co", "4c", 0.25, 0.25, 0], ["Co", "4e", 0, 0.7567, 0.25], ["O", "8f", 0.0617, 0.3507, 0.0436], ["O", "8f", 0.1235, 0.085, 0.9117], ["O", "8f", 0.219, 0.3132, 0.7107]], "relaxed_in": "r²SCAN+U (U = 2.3 eV on Co)", "starting_structure": "a calculated one from the Materials Project"}, "values": {"filled_shells": {"Co 3d": {"electrons_per_atom": 7.0, "centre_eV": -3.38, "lower_mark_eV": -6.4, "upper_mark_eV": -0.4}, "O 2p": {"electrons_per_atom": 5.2, "centre_eV": -2.54, "lower_mark_eV": -4.7, "upper_mark_eV": -0.6}}, "shares_within_0.3_eV_of_the_valence_band_top_percent": {"O 2p": 53, "Co 3d": 43, "Ca 3d": 2, "the rest": 2}, "shares_within_0.3_eV_of_the_conduction_band_bottom_percent": {"Co 3d": 84, "O 2p": 13, "Ca 3d": 1, "the rest": 2}, "shares_of_the_highest_filled_state_percent": {"O 2p": 54, "Co 3d": 42, "Ca 3d": 2, "the rest": 2}, "shares_of_the_lowest_empty_state_percent": {"Co 3d": 81, "O 2p": 15, "Ca 3d": 2, "the rest": 2}}, "ground_state": {"method": "r²SCAN+U", "program": "our DFT code", "energy_above_hull_meV_per_atom": 30, "magnetic_order": "antiferromagnetic", "kind_of_order_is_decided_in_this_method": false}, "notes_on_the_results": {"notes": ["The remaining notes are on the crystal's structure and ground state.", "The crystal's relaxation began in space group R-3c with 22 atoms in the primitive cell, and didn't keep that symmetry.", "The electrons with a U may settle in several states, and this is the lowest that a search found in this cell."]}, "run_times": {"this_property": ["Our DFT code, r²SCAN+U single point with density of states, 2 runs (44 atoms, 36 k-points, 378-point k-mesh for the density of states, spin-polarised): 5.1 to 5.3 min each on 16 vCPUs (AMD EPYC).", "Of these, the runs added for the analysis of the shells (methods run: r²SCAN+U) used 81 vCPU-minutes.", "Of these, the runs added for the analysis of the band edges (methods run: r²SCAN+U) used 86 vCPU-minutes.", "A calculation may also rest on runs that weren't added for it."]}}